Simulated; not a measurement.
{"formula": "Ba3SrPa2O9", "space_group": "C2", "property": "refractive index and optical absorption", "method": {"name": "r²SCAN with spin–orbit coupling, by independent particles, with the shift that would give HSE06's gap without the coupling, and without excitons, local fields or phonons", "program": "dft", "known_error": "In our tests it missed 15 measured gaps of compounds of Tl, Pb or Bi by 0.4 eV on average, mostly too low, and eight refractive indices were 4% too high."}, "notes": ["Each transition is smeared by 0.1 eV, which limits how well an onset is placed.", "r²SCAN misplaces the f levels of Pa, so the transitions from or to them are unreliable.", "The remaining notes are on the crystal's structure and ground state.", "Few compounds of Pa have been made, so a missing competing phase is likelier than usual.", "Where empty 5f levels set the gap, that in r²SCAN can be far narrower than a hybrid functional's, and we haven't tested it against measurement.", "With spin–orbit coupling a gap in r²SCAN is usually too narrow, so it needn't be nearer the real one than the gap without."], "values": {"refractive_index_at_long_wavelengths": 1.92, "electronic_permittivity": 3.68, "refractive_index_at_589_nm": 1.95, "refractive_index_at_589_nm_by_polarisation": {"at 25° from c": 1.94, "at 25° from a": 1.95, "along b": 1.96}, "birefringence_at_long_wavelengths": 0.02, "birefringence_at_589_nm": 0.021, "abbe_number": 43, "onset_of_direct_absorption_at_1_per_μm_eV": 5.44, "onset_above_band_gap_eV": 0.62, "onset_of_direct_absorption_at_10_per_μm_eV": 6.09, "direct_absorption_at_589_nm_per_μm": 0, "efficiency_of_an_ideal_solar_cell_0.5_μm_thick_by_direct_absorption_percent": 0.0}, "structure": {"cell": {"a": 10.737, "b": 6.327, "c": 7.782, "beta": 90.78}, "sites": [["Ba", "2a", 0, 0, 0], ["Ba", "4c", 0.1583, 0.4833, 0.66], ["Sr", "2b", 0, 0.9749, 0.5], ["Pa", "4c", 0.1722, 0.4894, 0.1631], ["O", "2a", 0, 0.5695, 0], ["O", "4c", 0.0689, 0.2618, 0.3052], ["O", "4c", 0.1371, 0.7173, 0.356], ["O", "4c", 0.1576, 0.8947, 0.7241], ["O", "4c", 0.2145, 0.2449, 0.9633]], "relaxed_in": "r²SCAN", "starting_structure": "a guess, made by putting other elements into another crystal's structure, and relaxing or resizing it with learned potentials"}, "ground_state": {"method": "r²SCAN", "program": "dft", "energy_above_hull_meV_per_atom": 0, "magnetic_order": "none"}, "notes_on_the_results": {"notes": ["Every transition is moved up by 1.55 eV, which without the coupling would make the least direct gap 5.28 eV, as in HSE06. The coupling narrows r²SCAN's least direct gap by 0.37 eV, to 3.36 eV, which the shift makes 4.91 eV. It narrows r²SCAN's band gap by 0.37 eV, and the same change turns the 5.19 eV in HSE06 into 4.82 eV.", "Direct absorption that is under 1 per μm, but can still matter in a thick piece, begins at the least direct gap of 4.91 eV.", "Some polarisation reaches 1 per μm at 5.16 eV, and at 5.50 eV all of them do, a spread of 0.33 eV. The first polarisation lies along b and the last at 28° from a, 90° apart. In between, the strongest absorption falls back to 0.96 per μm, at 5.31 eV.", "Up to 12 eV, the mean ε₂, smoothed by 0.1 eV, has a peak of 6.0 at 9.1 eV.", "Without the coupling, by the same functional and shift, absorption would reach 1 per μm at 5.53 eV, which is 0.34 eV above its band gap of 5.19 eV; the spread between polarisations would be 0.28 eV; the index at 589 nm would be 1.95; the Abbe number would be 42.4; a film's efficiency would be 0.0%.", "The remaining notes are on the crystal's structure and ground state.", "The crystal's relaxation began in space group P1 with 15 atoms in the primitive cell, and ended within 0.03 Å of the higher symmetry of space group C2."]}, "run_times": {"this_property": ["r²SCAN single point (15 atoms, 48 k-points): 14 s on 4 vCPUs (AMD EPYC).", "r²SCAN single point (15 atoms, 144 k-points): 11 s on 16 vCPUs (AMD EPYC).", "HSE06 single point with band energies (15 atoms, 3×3×3 k-mesh, bands at 11 k-points): 3.9 min on 16 vCPUs (Intel Xeon).", "r²SCAN+SOC single point with band energies (15 atoms, 48 k-points, with a search for the band edges over many further k-points): 56 s on 16 vCPUs (Intel Xeon).", "r²SCAN+SOC single point with independent-particle optics (15 atoms, 80 k-points, 640-point k-mesh for the optics, 194 empty bands): 34 min on 32 vCPUs (Intel Xeon).", "r²SCAN single point with independent-particle optics, 2 runs (15 atoms, 80 k-points, 157 bands): 26 s (k·p interpolation between the k-points) and 90 s (640-point k-mesh for the optics) on 16 vCPUs (AMD EPYC).", "Together these used 20 vCPU-hours."]}}